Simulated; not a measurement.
{"formula": "LiBiPd2O4", "space_group": "P4/nmm", "property": "Seebeck coefficient against doping and temperature", "of": {"carriers": "holes"}, "method": {"name": "Boltzmann equation at a constant relaxation time, on r²SCAN's bands with spin–orbit coupling", "program": "The DFT code and BoltzTraP2 26.3.1", "known_error": "In our tests on 18 doped crystals with gaps under 1 eV in r²SCAN, it missed 76 measured coefficients by 24 μV/K in the median, and nine in ten by under 100."}, "notes": ["BoltzTraP2 interpolated the bands from 110 k-points that symmetry leaves distinct, and misses further points near the edges by about 1 meV.", "The undoped values hang on the gap, and the coefficient above all on the assumption that electrons and holes have the same relaxation time. At 300 K they hold only for a perfect crystal, since a real one's defects can outnumber so few carriers. At 300 K the coefficient can be tens of μV/K off, since the sums count no state over 18 kT from the Fermi level.", "Each mass is that of one parabolic band with as many holes and the same conductivity or Seebeck coefficient. Those are of the holes alone, and count the undoped crystal's own among them.", "The values without an axis are for grains of all orientations side by side.", "While one sign of carrier conducts, the coefficient depends on how the relaxation time changes with energy, and not on its length. The second set of values has scattering in proportion to the density of states, which in doped crystals missed measurements by more, nearly always falling short, and sometimes had the wrong sign.", "The highest power factor is sought among the dopings of 10¹⁷ to 10²¹ per cm³ that give the coefficient the carriers' own sign, and leave the Fermi level within 0.5 eV of the gap.", "Doping only moves the Fermi level in the static crystal's bands, which is crude at 10²¹ per cm³. Phonon drag and polarons are left out, and whether the crystal can be so doped or so heated isn't calculated."], "caution": "Some of these results are doubtful; see the notes after them.", "structure": {"origin_choice": 2, "cell": {"a": 6.906, "c": 4.364}, "sites": [["Li", "2a", 0.75, 0.25, 0], ["Bi", "2c", 0.25, 0.25, -0.0103], ["Pd", "4e", 0, 0, 0.5], ["O", "8i", 0.25, 0.5239, 0.2622]], "relaxed_in": "r²SCAN", "starting_structure": "a measured one from the Crystallography Open Database"}, "values": {"net_doping_per_cm3": [1e+18, 1e+19, 1e+20, 1e+21], "seebeck_coefficient_microvolt_per_K": {"300 K": [479, 284, 115, 34], "600 K": [487, 376, 191, 72], "900 K": [-87, 315, 250, 107]}, "seebeck_coefficient_with_scattering_by_density_of_states_microvolt_per_K": {"300 K": [424, 231, 73, -14], "600 K": [414, 315, 132, -7], "900 K": [-136, 230, 175, 16]}, "seebeck_coefficient_by_axis_microvolt_per_K": {"a": {"300 K": [480, 285, 116, 39], "600 K": [469, 380, 197, 85], "900 K": [-138, 299, 261, 124]}, "c": {"300 K": [478, 283, 113, 26], "600 K": [510, 371, 184, 52], "900 K": [8, 337, 234, 79]}}, "conductivity_over_relaxation_time_1e18_per_ohm_m_s": {"300 K": [0.031, 0.3, 2.9, 19], "600 K": [0.03, 0.27, 2.6, 17], "900 K": [0.17, 0.27, 2.2, 15]}, "conductivity_over_relaxation_time_by_axis_1e18_per_ohm_m_s": {"a": {"300 K": [0.025, 0.25, 2.3, 17], "600 K": [0.025, 0.23, 2.2, 16], "900 K": [0.17, 0.24, 1.9, 14]}, "c": {"300 K": [0.042, 0.42, 3.9, 22], "600 K": [0.039, 0.36, 3.4, 20], "900 K": [0.18, 0.33, 2.7, 16]}}, "undoped_seebeck_coefficient_microvolt_per_K": {"300 K": -328, "600 K": -199, "900 K": -165}, "undoped_seebeck_coefficient_with_scattering_by_density_of_states_microvolt_per_K": {"300 K": -410, "600 K": -244, "900 K": -196}, "undoped_seebeck_coefficient_by_axis_microvolt_per_K": {"a": {"300 K": -468, "600 K": -274, "900 K": -211}, "c": {"300 K": -68, "600 K": -56, "900 K": -74}}, "undoped_conductivity_over_relaxation_time_1e18_per_ohm_m_s": {"300 K": 1.7e-05, "600 K": 0.015, "900 K": 0.18}, "undoped_conductivity_over_relaxation_time_by_axis_1e18_per_ohm_m_s": {"a": {"300 K": 1.6e-05, "600 K": 0.015, "900 K": 0.18}, "c": {"300 K": 1.8e-05, "600 K": 0.015, "900 K": 0.18}}, "undoped_carriers_of_each_sign_per_cm3": {"300 K": 200000000000000.0, "600 K": 1.9e+17, "900 K": 2.7e+18}, "fermi_level_below_the_valence_band_top_eV": {"300 K": [-0.08, -0.02, 0.08, 0.31], "600 K": [-0.22, -0.1, 0.04, 0.28], "900 K": [-0.29, -0.2, -0.01, 0.24]}, "conductivity_mass_in_electron_masses": {"300 K": [0.92, 0.93, 0.99, 1.5], "600 K": [1.0, 1.0, 1.1, 1.6], "900 K": [1.2, 1.3, 1.3, 1.9]}, "seebeck_mass_in_electron_masses": {"300 K": [0.89, 0.89, 0.92, 1.1], "600 K": [0.93, 0.94, 0.96, 1.2], "900 K": [1.0, 1.0, 1.1, 1.3]}, "highest_power_factor_over_relaxation_time_1e10_W_per_m_K2_s": {"300 K": 3.8, "600 K": 10, "900 K": 18}, "doping_at_that_power_factor_per_cm3": {"300 K": 7e+19, "600 K": 2e+20, "900 K": 5e+20}, "seebeck_coefficient_at_that_power_factor_microvolt_per_K": {"300 K": 136, "600 K": 139, "900 K": 139}, "gap_of_these_bands_eV": 0.6}, "ground_state": {"method": "r²SCAN", "program": "dft", "energy_above_hull_meV_per_atom": 0, "magnetic_order": "none"}, "notes_on_the_results": {"notes": ["The undoped crystal's own electrons and holes change the coefficient by 10 μV/K or more up to 10¹⁸ per cm³ at 600 K and up to 10¹⁹ at 900 K, and the second set's often at heavier doping and lower temperature too. Those values, of which some even have their sign reversed, hang on the gap, and on giving electrons and holes the same relaxation time. r²SCAN usually makes a gap too narrow. HSE06 gives these bands a gap of 1.66 eV.", "The bands have a gap of 0.60 eV, against a gap of 0.60 eV without spin–orbit coupling.", "Within 0.3 eV of their top, the valence bands have maxima at Z (one valley). Valleys with a barrier of under 15 meV between them count as one.", "The remaining notes are on the crystal's structure and ground state.", "In our tests on compounds of Rh, Ir, Pd, Pt or Au with oxygen or a halogen, so narrow a gap in r²SCAN was typically 45 to 65% narrower than HSE06's, which may itself be too wide."]}, "run_times": {"this_property": ["r²SCAN+SOC single point with band energies, 3 runs (16 atoms, 90 k-points): from 14 s (bands at 35 k-points) to 33 s (bands at 81 k-points) on 16 vCPUs (Intel Xeon), summing to 66 s.", "BoltzTraP2, band interpolation and Boltzmann transport (16 atoms, 9 bands, 110 irreducible k-points): 3 s on 4 vCPUs (AMD EPYC).", "BoltzTraP2, band interpolation and search for valleys (16 atoms, 9 bands, 110 irreducible k-points): 2 s on 4 vCPUs (AMD EPYC).", "Together these used 18 vCPU-minutes."]}}